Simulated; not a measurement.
{"formula": "BaPtAg", "space_group": "P-6m2", "property": "electric field gradients and quadrupole couplings", "method": {"name": "r²SCAN", "program": "dft", "known_error": "These runs use's own PAW data, which differ from the ground state's."}, "notes": ["The gradients are for atoms at rest. Vzz is the tensor's principal value of largest size. A coupling is the size of eQVzz/h, for the isotope's tabulated quadrupole moment Q (Stone, IAEA, INDC(NDS)-0833, 2021).", "Spin–orbit coupling is left out, which can move the gradients at and beside Pt. In our tests it moved some heavy elements' by next to nothing, and Bi's in Bi₂Se₃ by over half.", "We haven't compared a gradient at Pt with measurement, so the known error doesn't cover it."], "caution": "Some of these results are doubtful; see the notes after them.", "values": {"sites": {"Ba": {"Vzz_1e21_V_per_m2": -5.82, "asymmetry": 0.0, "isotope": "137Ba", "quadrupole_coupling_size_MHz": 33.2, "highest_NQR_line_MHz": 16.6}, "Pt": {"Vzz_1e21_V_per_m2": 18.3, "asymmetry": 0.0, "Vzz_axis": "along c"}, "Ag": {"Vzz_1e21_V_per_m2": 13.9, "asymmetry": 0.0}}}, "structure": {"cell": {"a": 4.651, "c": 4.373}, "sites": [["Ba", "1a", 0, 0, 0], ["Pt", "1d", "1/3", "2/3", 0.5], ["Ag", "1f", "2/3", "1/3", 0.5]], "relaxed_in": "r²SCAN", "starting_structure": "a calculated one from the Alexandria database"}, "ground_state": {"method": "r²SCAN", "program": "dft", "energy_above_hull_meV_per_atom": 92, "magnetic_order": "none"}, "notes_on_the_results": {"notes": ["By Löwdin's projections in the DFT code, Pt's d orbitals hold 9.29 electrons, and dxy + dx²−y² − (dxz + dyz)/2 − dz² is −0.06, with z along the axis of Vzz. These counts move charge from anions to cations, so they compare only between sites with like neighbours, and to about 0.03 electron. A positive imbalance makes Vzz more positive, but uneven p orbitals, which aren't counted, often outweigh it.", "The gradient at Pt is what is left of large parts that cancel.", "At Ba and Ag, a coarser mesh of k-points may change the gradient by up to a quarter, or by 0.04 × 10²¹ V/m² where it is small."]}, "run_times": {"this_property": ["r²SCAN single point with electric field gradients (3 atoms, 14,976 k-points): 3.5 min on 4 vCPUs (Intel Xeon).", "r²SCAN single point with electric field gradients on a coarser k-mesh as a check (3 atoms, 5,700 k-points): 59 s on 4 vCPUs (Intel Xeon).", "r²SCAN single point (3 atoms, 2,940 k-points): 21 s on 4 vCPUs (AMD EPYC).", "Together these used 19 vCPU-minutes."]}}